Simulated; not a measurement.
{"formula": "KLiNpBr5", "space_group": "C2/c", "property": "Mössbauer parameters", "of": {"nucleus": "237Np"}, "method": {"name": "r²SCAN", "program": "dft", "known_error": "In our tests its isomer shifts missed 6 measured ones by 6 mm/s on average, of a range of 92."}, "notes": ["The parameters are for atoms at rest. They are calculated with harder PAW data than usual. Velocities are for the γ ray of 59.54 keV. They are calculated without the U, on the structure and in the magnetic order that r²SCAN+U gave. The coupling is eQVzz, for the ground level's tabulated quadrupole moment Q of +3886 mb (Stone, IAEA, INDC(NDS)-0833, 2021).", "The isomer shift is against NpAl₂, from the density at the nucleus by a straight line that is fitted to the measured shifts of 6 sites. So few sites, of which only one is in a metal, make the known error itself unsure. The one of Np(VI) was missed by 16 mm/s when it was left out of the fit. We haven't compared this nucleus's calculated couplings with measured ones.", "Spin–orbit coupling is left out, which can move the gradients at and beside Np. In our tests it moved some heavy elements' by next to nothing, and Bi's in Bi₂Se₃ by over half.", "The gradients are those of the magnetic state, whose order, uneven filling of the orbitals or slight distortion can give a site a gradient or an asymmetry that the structure's symmetry forbids.", "The remaining notes are on the crystal's structure and ground state.", "The ground state's moments on neptunium are the spins alone, without the orbital moments that spin–orbit coupling brings. The real moments on neptunium, and their order, may be quite different, or they may vanish.", "With spin–orbit coupling a gap in r²SCAN+U is usually too narrow, so it needn't be nearer the real one than the gap without.", "r²SCAN+U can choose the wrong magnetic order, or give one to a crystal that really has none."], "caution": "The crystal's structure or ground state is in some doubt; see the notes after the results.", "values": {"sites": {"Np": {"isomer_shift_mm_per_s": 29, "quadrupole_coupling_mm_per_s": null}}}, "structure": {"cell": {"a": 9.323, "b": 12.702, "c": 10.521, "beta": 113.07}, "sites": [["K", "4e", 0, 0.3613, 0.25], ["Li", "4e", 0, 0.689, 0.25], ["Np", "4a", 0, 0, 0], ["Br", "4e", 0, 0.0996, 0.25], ["Br", "8f", 0.1287, 0.1999, 0.6262], ["Br", "8f", 0.1821, 0.4326, 0.9402]], "relaxed_in": "r²SCAN+U (U = 1 eV on Np)", "starting_structure": "a calculated one from the Alexandria database"}, "ground_state": {"method": "r²SCAN+U", "program": "dft", "energy_above_hull_meV_per_atom": 45, "magnetic_order": "ferromagnetic", "kind_of_order_is_decided_in_this_method": false}, "notes_on_the_results": {"notes": ["At Np the calculation gives a quadrupole coupling eQVzz of ±25.71 mm/s, from Vzz = ±13.1 and η = 0.98, with Vzz in 10²¹ V/m².", "No quadrupole coupling is given as a value, since the f shell may be partly filled, and this calculation can't be relied on for which of its orbitals are filled.", "No hyperfine field is given, since at Np it usually comes mostly from the 5f electrons' orbital moment, which needs spin–orbit coupling.", "The remaining notes are on the crystal's structure and ground state.", "The magnetic order is undecided, since the lowest states are too close to rank with confidence.", "The electrons with a U may settle in several states, and this is the lowest that a search found in this cell."]}, "run_times": {"this_property": ["r²SCAN single point (16 atoms, 3×3×3 k-mesh, spin-polarised): 95 s on 4 vCPUs (Intel Xeon).", "r²SCAN single point (16 atoms, 84 k-points, spin-polarised): 38 s on 16 vCPUs (AMD EPYC).", "r²SCAN single point with electric field gradients (16 atoms, 84 k-points, spin-polarised, 800 eV cutoff): 3.0 min on 16 vCPUs (Intel Xeon).", "Together these used 64 vCPU-minutes."]}}